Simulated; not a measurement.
{"formula": "Tl2Ba4O6(CO3)", "space_group": "Cm", "property": "spin–orbit splittings at the band edges", "method": {"name": "r²SCAN with spin–orbit coupling", "program": "dft", "known_error": "In our tests on 11 semiconductors with no atom heavier than tellurium, r²SCAN's split-off energies were typically 5% under the measured ones (in Carrier and Wei, arXiv:cond-mat/0403409), while its gaps are usually too narrow, and its spin splittings have had only one test against measurement (Sakano et al., arXiv:1205.3005)."}, "notes": ["The bands, and so the gap, were made self-consistent with spin–orbit coupling, with no atom moved.", "Coordinates of k are in the reciprocal axes of the conventional cell.", "The remaining notes are on the crystal's structure and ground state.", "The gap in r²SCAN is typically 20 to 30% too narrow, by our tests."], "caution": "The crystal's structure or ground state is in some doubt; see the notes after the results.", "values": {"r²SCAN_gap_without_the_coupling_eV": 1.9, "r²SCAN_gap_with_the_coupling_eV": 1.9, "valence_top_at": "near k = (0.96, 0.04, −0.48)", "conduction_bottom_at": "Γ", "valence_spin_splitting_meV": 7, "valence_spin_splitting_coefficient_α_eV_Å": 0.1, "conduction_spin_splitting_meV": 0, "conduction_spin_splitting_coefficient_α_eV_Å": "under 0.05"}, "structure": {"cell": {"a": 7.526, "b": 19.303, "c": 5.365, "beta": 134.35}, "sites": [["Tl", "4b", 0, 0.2482, 0], ["Ba", "4b", 0.0263, 0.1122, 0.5547], ["Ba", "4b", 0.0289, 0.3879, 0.5618], ["C", "2a", 0.5743, 0, 0.0665], ["O", "2a", 0.3421, 0, 0.7799], ["O", "2a", 0.6472, 0, 0.3669], ["O", "2a", 0.7393, 0, 0.0528], ["O", "4b", 0.0348, 0.1404, 0.069], ["O", "4b", 0.0364, 0.3548, 0.075], ["O", "4b", 0.0682, 0.2503, 0.6332]], "relaxed_in": "r²SCAN", "starting_structure": "a guess, made by putting other elements into another crystal's structure, and relaxing or resizing it with learned potentials"}, "ground_state": {"method": "r²SCAN", "program": "dft", "energy_above_hull_meV_per_atom": 0, "magnetic_order": "none"}, "notes_on_the_results": {"notes": ["Without the coupling, neither edge is a threefold level that lies clear of the other bands, so no split-off energy is given.", "Spins at the valence edge: the band's two branches lie 7.0 meV apart. The edge lies 0.037 Å⁻¹ from the zone-boundary point k = (1, 0, −0.5), where time reversal makes them meet, and 2.0 meV higher than the band there. Near that point they part by 2αk, with a linear coefficient α of 0.10 eV Å along [1 0 0] and next to nothing across it. The spins keep mostly to one axis, along [0 1 0]. Their component along it makes up 100% of their squared length, with each direction of k weighted by its splitting squared. Rashba's pattern makes up 49% of the spins' squared length, with the same weights.", "Spins at the conduction edge: the band's two branches lie within 1 meV of each other. Near Γ they have no splitting that is linear in k, or one with a coefficient under 0.05 eV Å. The fit gives about 0.016, which is too small to be resolved here.", "The remaining notes are on the crystal's structure and ground state.", "The crystal's relaxation moved far from the starting structure."]}, "run_times": {"this_property": ["r²SCAN+SOC single point with band energies (16 atoms, 36 k-points, with a search for the band edges over many further k-points): 74 s on 16 vCPUs (Intel Xeon)."]}}